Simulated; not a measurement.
{"formula": "Sc11Si10", "space_group": "I4/mmm", "property": "electric field gradients and quadrupole couplings", "method": {"name": "r²SCAN", "program": "dft", "known_error": "In our tests on 74 crystals, 83 quadrupole couplings of various elements lay typically 10% from the measured ones, and within 25% four times in five, though small ones can be far off."}, "notes": ["The gradients are for atoms at rest. Vzz is the tensor's principal value of largest size. A coupling is the size of eQVzz/h, for the isotope's tabulated quadrupole moment Q (Stone, IAEA, INDC(NDS)-0833, 2021). A site's number counts its element's sites in the structure's order."], "caution": "Some of these results are doubtful; see the notes after them.", "values": {"sites": {"Sc1": {"Vzz_1e21_V_per_m2": 0.83, "asymmetry": 0.0, "Vzz_axis": "along c", "isotope": "45Sc", "quadrupole_coupling_size_MHz": 4.42, "highest_NQR_line_MHz": 0.948}, "Sc2": {"Vzz_1e21_V_per_m2": -3.68, "asymmetry": 0.62, "Vzz_axis": "at right angles to c (towards a neighbouring Si)", "isotope": "45Sc", "quadrupole_coupling_size_MHz": 19.5, "highest_NQR_line_MHz": 4.02}, "Sc3": {"Vzz_1e21_V_per_m2": -2.04, "asymmetry": 0.45, "Vzz_axis": "towards a neighbouring Si", "isotope": "45Sc", "quadrupole_coupling_size_MHz": 10.8, "highest_NQR_line_MHz": 2.27}, "Sc4": {"Vzz_1e21_V_per_m2": 2.16, "asymmetry": 0.91, "Vzz_axis": "at 81° to its shortest bond (to Si)", "isotope": "45Sc", "quadrupole_coupling_size_MHz": 11.5, "highest_NQR_line_MHz": 2.24}, "Si1": {"Vzz_1e21_V_per_m2": 0.7, "asymmetry": 0.0}, "Si2": {"Vzz_1e21_V_per_m2": 3.3, "asymmetry": 0.0}, "Si3": {"Vzz_1e21_V_per_m2": -1.01, "asymmetry": 0.61}, "Si4": {"Vzz_1e21_V_per_m2": 2.45, "asymmetry": 1.0}, "Si5": {"Vzz_1e21_V_per_m2": -3.46, "asymmetry": 0.57}}}, "structure": {"cell": {"a": 10.12, "c": 15.104}, "sites": [["Sc", "4e", 0, 0, 0.3371], ["Sc", "8h", 0.1812, 0.1812, 0], ["Sc", "16n", 0, 0.2517, 0.1883], ["Sc", "16n", 0, 0.3236, 0.3972], ["Si", "4d", 0, 0.5, 0.25], ["Si", "4e", 0, 0, 0.109], ["Si", "8h", 0.3813, 0.3813, 0], ["Si", "8i", 0.3667, 0, 0], ["Si", "16m", 0.2086, 0.2086, 0.3186]], "relaxed_in": "r²SCAN", "starting_structure": "a guess, made by putting other elements into another crystal's structure, and relaxing or resizing it with learned potentials"}, "ground_state": {"method": "r²SCAN", "program": "dft", "energy_above_hull_meV_per_atom": 51, "magnetic_order": "none"}, "notes_on_the_results": {"notes": ["At Si1, Si2, Si3, Si4 and Si5, a coarser mesh of k-points may change the gradient by up to a quarter, or by 0.04 × 10²¹ V/m² where it is small.", "Where the asymmetry is near 1, Vzz's sign and axis say little."]}, "run_times": {"this_property": ["r²SCAN single point with electric field gradients, 2 runs (42 atoms): 14 s (75 k-points) and 19 s (5×5×5 k-mesh) on 16 vCPUs (AMD EPYC)."]}}